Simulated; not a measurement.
{"series": "dissociative adsorption, as the site's atoms change (reaction: B₂H₆(g) → BH₃* + BH₃(g); crystal: Si; face: (110); cover of the other sites: H; site: two bonded surface atoms)", "what_changes": "the site's atoms", "about": "These values are gathered from the members' own records, and the series may have further members that aren't given here. A pair of members is compared in the methods that have both. The methods disagree on it if two put it in opposite orders, each by more than any stated margin, and it's otherwise too close to tell if one is within that margin. Signs are counted likewise. A percentage is null where the mean size is within the margin. Agreement between methods doesn't show that they're right.", "quantities": [{"quantity": "the largest rise on the whole way from the reactants to the products, any desorption included, in eV", "methods_and_checks": ["Plane-wave PAW DFT on slabs in the DFT code, with no zero-point terms. A learned potential proposed the structures, r²SCAN+rVV10 converged them, and any other method is a single point on those. This sort of step missed our check against measurements. Against 3 measured activation energies of hydrides' and HCl's sticking on Si(001) and Ge(001), with zero-point terms added and the lowest of our mechanisms for each, r²SCAN+rVV10 was off by 0.33 eV on average (98% of their mean size), and too low in each. On the same structures the error was 0.26 eV (77%) in HSE06-D3(BJ), 0.21 eV (62%) in rev-vdW-DF2, 0.19 eV (57%) in RPBE. An apparent activation energy of sticking is only a rough measure of the saddle's energy from the gas. RPBE has no dispersion term, so can put a state that dispersion binds, as it does a large adsorbed molecule, far too high. The methods' agreement is therefore also counted without it. A value “on a cluster” is a hybrid's on the slab, corrected to the named method on a cluster that is cut from it, and so isn't independent of that hybrid's."], "members": [{"member": "at two bonded surface atoms (bare Ge and bare Ge)", "note": "Its own record lists a doubt.", "r²SCAN+rVV10": 1.13, "CCSD(T) on a cluster": 1.03, "HSE06-D3(BJ)": 1.27, "rev-vdW-DF2": 1.27, "RPBE": 1.25, "ωB97M-V on a cluster": 1.15}, {"member": "at two bonded surface atoms (bare Si and bare Ge)", "r²SCAN+rVV10": 0.86, "CCSD(T) on a cluster": 0.71, "HSE06-D3(BJ)": 0.98, "rev-vdW-DF2": 0.97, "RPBE": 0.91, "ωB97M-V on a cluster": 0.83}, {"member": "at two bonded surface atoms (bare Si and bare Si)", "r²SCAN+rVV10": 0.59, "CCSD(T) on a cluster": 0.45, "HSE06-D3(BJ)": 0.68, "rev-vdW-DF2": 0.66, "RPBE": 0.56, "ωB97M-V on a cluster": 0.53}], "agreement": {"margin": 0.03, "all methods but CCSD(T) on a cluster and RPBE and ωB97M-V on a cluster": {"on_each_member's_sign": {"agree": 3, "disagree": 0}, "on_each_pair's_order": {"agree": 3, "disagree": 0}}, "all methods": {"on_each_member's_sign": {"agree": 3, "disagree": 0}, "on_each_pair's_order": {"agree": 3, "disagree": 0}}, "HSE06-D3(BJ) against r²SCAN+rVV10": {"on_each_member's_sign": {"agree": 3, "disagree": 0}, "on_each_pair's_order": {"agree": 3, "disagree": 0}, "mean_difference": 0.117, "mean_absolute_difference_as_percent_of_the_mean_size": 13.6, "mean_absolute_difference_in_changes_between_members_as_percent_of_their_mean_size": 9.3}, "rev-vdW-DF2 against r²SCAN+rVV10": {"on_each_member's_sign": {"agree": 3, "disagree": 0}, "on_each_pair's_order": {"agree": 3, "disagree": 0}, "mean_difference": 0.107, "mean_absolute_difference_as_percent_of_the_mean_size": 12.4, "mean_absolute_difference_in_changes_between_members_as_percent_of_their_mean_size": 13.0}, "CCSD(T) on a cluster against r²SCAN+rVV10": {"on_each_member's_sign": {"agree": 3, "disagree": 0}, "on_each_pair's_order": {"agree": 3, "disagree": 0}, "mean_difference": -0.13, "mean_absolute_difference_as_percent_of_the_mean_size": 15.1, "mean_absolute_difference_in_changes_between_members_as_percent_of_their_mean_size": 9.3}, "RPBE against r²SCAN+rVV10": {"on_each_member's_sign": {"agree": 3, "disagree": 0}, "on_each_pair's_order": {"agree": 3, "disagree": 0}, "mean_difference": 0.0467, "mean_absolute_difference_as_percent_of_the_mean_size": 7.8, "mean_absolute_difference_in_changes_between_members_as_percent_of_their_mean_size": 27.8}, "ωB97M-V on a cluster against r²SCAN+rVV10": {"on_each_member's_sign": {"agree": 3, "disagree": 0}, "on_each_pair's_order": {"agree": 3, "disagree": 0}, "mean_difference": -0.0233, "mean_absolute_difference_as_percent_of_the_mean_size": 4.3, "mean_absolute_difference_in_changes_between_members_as_percent_of_their_mean_size": 14.8}}}, {"quantity": "the adsorption energy, in eV", "methods_and_checks": ["Plane-wave PAW DFT on slabs in the DFT code, with no zero-point terms. A learned potential proposed the structures, r²SCAN+rVV10 converged them, and any other method is a single point on those. This sort of step missed our check against measurements. Against 3 measured activation energies of hydrides' and HCl's sticking on Si(001) and Ge(001), with zero-point terms added and the lowest of our mechanisms for each, r²SCAN+rVV10 was off by 0.33 eV on average (98% of their mean size), and too low in each. On the same structures the error was 0.26 eV (77%) in HSE06-D3(BJ), 0.21 eV (62%) in rev-vdW-DF2, 0.19 eV (57%) in RPBE. An apparent activation energy of sticking is only a rough measure of the saddle's energy from the gas. RPBE has no dispersion term, so can put a state that dispersion binds, as it does a large adsorbed molecule, far too high. The methods' agreement is therefore also counted without it. A value “on a cluster” is a hybrid's on the slab, corrected to the named method on a cluster that is cut from it, and so isn't independent of that hybrid's."], "members": [{"member": "at two bonded surface atoms (bare Ge and bare Ge)", "note": "Its own record lists a doubt.", "r²SCAN+rVV10": -0.29, "CCSD(T) on a cluster": -0.31, "HSE06-D3(BJ)": -0.38, "rev-vdW-DF2": -0.28, "RPBE": 0.17, "ωB97M-V on a cluster": -0.36}, {"member": "at two bonded surface atoms (bare Si and bare Ge)", "r²SCAN+rVV10": -0.35, "CCSD(T) on a cluster": -0.29, "HSE06-D3(BJ)": -0.41, "rev-vdW-DF2": -0.31, "RPBE": 0.21, "ωB97M-V on a cluster": -0.36}, {"member": "at two bonded surface atoms (bare Si and bare Si)", "r²SCAN+rVV10": -0.34, "CCSD(T) on a cluster": -0.28, "HSE06-D3(BJ)": -0.42, "rev-vdW-DF2": -0.33, "RPBE": 0.17, "ωB97M-V on a cluster": -0.36}], "agreement": {"margin": 0.03, "all methods but CCSD(T) on a cluster and RPBE and ωB97M-V on a cluster": {"on_each_member's_sign": {"agree": 3, "disagree": 0}, "on_each_pair's_order": {"agree": 1, "disagree": 0, "too_close_to_tell": 2}}, "all methods": {"on_each_member's_sign": {"agree": 0, "disagree": 3}, "on_each_pair's_order": {"agree": 0, "disagree": 1, "too_close_to_tell": 2}}, "HSE06-D3(BJ) against r²SCAN+rVV10": {"on_each_member's_sign": {"agree": 3, "disagree": 0}, "on_each_pair's_order": {"agree": 1, "disagree": 0, "too_close_to_tell": 2}, "mean_difference": -0.0767, "mean_absolute_difference_as_percent_of_the_mean_size": 23.5, "mean_absolute_difference_in_changes_between_members_as_percent_of_their_mean_size": 50.0}, "rev-vdW-DF2 against r²SCAN+rVV10": {"on_each_member's_sign": {"agree": 3, "disagree": 0}, "on_each_pair's_order": {"agree": 1, "disagree": 0, "too_close_to_tell": 2}, "mean_difference": 0.02, "mean_absolute_difference_as_percent_of_the_mean_size": 6.1, "mean_absolute_difference_in_changes_between_members_as_percent_of_their_mean_size": 50.0}, "CCSD(T) on a cluster against r²SCAN+rVV10": {"on_each_member's_sign": {"agree": 3, "disagree": 0}, "on_each_pair's_order": {"agree": 0, "disagree": 0, "too_close_to_tell": 3}, "mean_difference": 0.0333, "mean_absolute_difference_as_percent_of_the_mean_size": 14.3, "mean_absolute_difference_in_changes_between_members_as_percent_of_their_mean_size": 133.3}, "RPBE against r²SCAN+rVV10": {"on_each_member's_sign": {"agree": 0, "disagree": 3}, "on_each_pair's_order": {"agree": 0, "disagree": 1, "too_close_to_tell": 2}, "mean_difference": 0.51, "mean_absolute_difference_as_percent_of_the_mean_size": 156.1, "mean_absolute_difference_in_changes_between_members_as_percent_of_their_mean_size": 166.7}, "ωB97M-V on a cluster against r²SCAN+rVV10": {"on_each_member's_sign": {"agree": 3, "disagree": 0}, "on_each_pair's_order": {"agree": 0, "disagree": 0, "too_close_to_tell": 3}, "mean_difference": -0.0333, "mean_absolute_difference_as_percent_of_the_mean_size": 10.2, "mean_absolute_difference_in_changes_between_members_as_percent_of_their_mean_size": 100.0}}}, {"quantity": "the reaction energy, in eV", "methods_and_checks": ["Plane-wave PAW DFT on slabs in the DFT code, with no zero-point terms. A learned potential proposed the structures, r²SCAN+rVV10 converged them, and any other method is a single point on those. This sort of step missed our check against measurements. Against 3 measured activation energies of hydrides' and HCl's sticking on Si(001) and Ge(001), with zero-point terms added and the lowest of our mechanisms for each, r²SCAN+rVV10 was off by 0.33 eV on average (98% of their mean size), and too low in each. On the same structures the error was 0.26 eV (77%) in HSE06-D3(BJ), 0.21 eV (62%) in rev-vdW-DF2, 0.19 eV (57%) in RPBE. An apparent activation energy of sticking is only a rough measure of the saddle's energy from the gas. RPBE has no dispersion term, so can put a state that dispersion binds, as it does a large adsorbed molecule, far too high. The methods' agreement is therefore also counted without it. A value “on a cluster” is a hybrid's on the slab, corrected to the named method on a cluster that is cut from it, and so isn't independent of that hybrid's."], "members": [{"member": "at two bonded surface atoms (bare Ge and bare Ge)", "note": "Its own record lists a doubt.", "r²SCAN+rVV10": 0.84, "CCSD(T) on a cluster": 0.72, "HSE06-D3(BJ)": 0.88, "rev-vdW-DF2": 0.99, "RPBE": 1.25, "ωB97M-V on a cluster": 0.79}, {"member": "at two bonded surface atoms (bare Si and bare Ge)", "r²SCAN+rVV10": 0.51, "CCSD(T) on a cluster": 0.42, "HSE06-D3(BJ)": 0.56, "rev-vdW-DF2": 0.66, "RPBE": 0.91, "ωB97M-V on a cluster": 0.47}, {"member": "at two bonded surface atoms (bare Si and bare Si)", "r²SCAN+rVV10": 0.2, "CCSD(T) on a cluster": 0.18, "HSE06-D3(BJ)": 0.26, "rev-vdW-DF2": 0.33, "RPBE": 0.56, "ωB97M-V on a cluster": 0.18}], "agreement": {"margin": 0.03, "all methods but CCSD(T) on a cluster and RPBE and ωB97M-V on a cluster": {"on_each_member's_sign": {"agree": 3, "disagree": 0}, "on_each_pair's_order": {"agree": 3, "disagree": 0}}, "all methods": {"on_each_member's_sign": {"agree": 3, "disagree": 0}, "on_each_pair's_order": {"agree": 3, "disagree": 0}}, "HSE06-D3(BJ) against r²SCAN+rVV10": {"on_each_member's_sign": {"agree": 3, "disagree": 0}, "on_each_pair's_order": {"agree": 3, "disagree": 0}, "mean_difference": 0.05, "mean_absolute_difference_as_percent_of_the_mean_size": 9.7, "mean_absolute_difference_in_changes_between_members_as_percent_of_their_mean_size": 3.1}, "rev-vdW-DF2 against r²SCAN+rVV10": {"on_each_member's_sign": {"agree": 3, "disagree": 0}, "on_each_pair's_order": {"agree": 3, "disagree": 0}, "mean_difference": 0.143, "mean_absolute_difference_as_percent_of_the_mean_size": 27.7, "mean_absolute_difference_in_changes_between_members_as_percent_of_their_mean_size": 3.1}, "CCSD(T) on a cluster against r²SCAN+rVV10": {"on_each_member's_sign": {"agree": 3, "disagree": 0}, "on_each_pair's_order": {"agree": 3, "disagree": 0}, "mean_difference": -0.0767, "mean_absolute_difference_as_percent_of_the_mean_size": 14.8, "mean_absolute_difference_in_changes_between_members_as_percent_of_their_mean_size": 15.6}, "RPBE against r²SCAN+rVV10": {"on_each_member's_sign": {"agree": 3, "disagree": 0}, "on_each_pair's_order": {"agree": 3, "disagree": 0}, "mean_difference": 0.39, "mean_absolute_difference_as_percent_of_the_mean_size": 75.5, "mean_absolute_difference_in_changes_between_members_as_percent_of_their_mean_size": 7.8}, "ωB97M-V on a cluster against r²SCAN+rVV10": {"on_each_member's_sign": {"agree": 3, "disagree": 0}, "on_each_pair's_order": {"agree": 3, "disagree": 0}, "mean_difference": -0.0367, "mean_absolute_difference_as_percent_of_the_mean_size": 7.1, "mean_absolute_difference_in_changes_between_members_as_percent_of_their_mean_size": 4.7}}}]}